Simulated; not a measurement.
{"formula": "ZrPtSn", "space_group": "F-43m", "property": "refractive index and optical absorption", "method": {"name": "r²SCAN by independent particles, moved to HSE06's gap, without excitons, local fields, phonons or spin–orbit coupling", "program": "dft", "known_error": "In our tests on 54 crystals with direct gaps over 1.2 eV, it missed the refractive index measured below the gap by 3% on average, while Abbe numbers were about a quarter too high, and absorption near the edge was often only half the measured."}, "notes": ["The onsets share the error of HSE06's gap. In our tests on nine compounds of Pd, Pt or Ir without moments, none an oxide, fluoride or chloride, HSE06 missed the measured gap by 0.3 eV on average, either way.", "The remaining notes are on the crystal's structure and ground state.", "In an intermetallic compound, boride, carbide or silicide of a transition metal, the gap in r²SCAN can be too wide as well as too narrow.", "With spin–orbit coupling a gap in r²SCAN is usually too narrow, so it needn't be nearer the real one than the gap without."], "caution": "Some of these results are doubtful; see the notes after them.", "structure": {"cell": {"a": 6.378}, "sites": [["Zr", "4a", 0, 0, 0], ["Pt", "4c", 0.25, 0.25, 0.25], ["Sn", "4b", 0.5, 0.5, 0.5]], "relaxed_in": "r²SCAN", "starting_structure": "a calculated one from the Materials Project"}, "values": {"refractive_index_at_long_wavelengths": 3.86, "electronic_permittivity": 14.9, "refractive_index_at_589_nm": 4.95, "abbe_number": null, "onset_of_direct_absorption_at_1_per_μm_eV": 2.16, "onset_above_band_gap_eV": 0.85, "onset_of_direct_absorption_at_10_per_μm_eV": 2.37, "direct_absorption_at_589_nm_per_μm": 0, "efficiency_of_an_ideal_solar_cell_0.5_μm_thick_by_direct_absorption_percent": 10.1}, "ground_state": {"method": "r²SCAN", "program": "dft", "energy_above_hull_meV_per_atom": 0, "magnetic_order": "none"}, "notes_on_the_results": {"notes": ["Every transition is moved up by 0.27 eV, which makes the least direct gap 2.15 eV, as in HSE06. The band gap in HSE06 is 1.30 eV, and without phonons nothing is absorbed between the two.", "The transition across r²SCAN's least direct gap, at X, is allowed: its Kane energy 2|p|²/m is 1.27 eV, as a mean over polarisations. That is summed over the 2 transitions within about 0.03 eV of the lowest.", "Up to 9 eV, the mean ε₂, smoothed, has peaks of 34 at 3.0 eV, 15 at 4.8 eV and 13 at 6.2 eV.", "The index rises by 1.7377 from 656 to 486 nm, for an Abbe number of 2.3, which doesn't count, since the crystal absorbs at or near those wavelengths.", "Sunlight (AM1.5G) offers 35.8 mA/cm² above the band gap of 1.30 eV, of which a film 500 nm thick on a mirror, with no reflection at its front, absorbs 11.3 by direct transitions. With only the radiative loss of a perfect absorber with that gap, a film's efficiency would be 10.1%. With so indirect a gap a real film also absorbs with a phonon's help, as silicon does, and could be far more efficient.", "Spin–orbit coupling, which is left out, narrows the band gap by 0.12 eV, but hardly changes the least direct one."]}, "run_times": {"this_property": ["HSE06 single point (3 atoms, 6×6×6 k-mesh): 8 s on 16 vCPUs (AMD EPYC).", "r²SCAN single point with independent-particle optics, 2 runs (3 atoms, 6×6×6 k-mesh): 5 s (1 k-point for the optics, 16 empty bands) and 11 s (24 empty bands) on 4 vCPUs (AMD EPYC).", "Together these used 3.2 vCPU-minutes."]}}